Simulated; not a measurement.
{"formula": "YbNiGa2", "space_group": "Cmcm", "property": "orbital make-up of the electronic states", "method": {"name": "r²SCAN, with Löwdin's projections of the states", "program": "our DFT code", "known_error": "In our tests on 61 crystals, our DFT code and VASP agreed within 0.05 eV on a centre and 1 point on a share nine times in ten, but another choice of orbitals often changes a share by 10 to 60% of itself, and typically moves a centre by 0.1 eV, or by 0.3 for an early metal's d and 0.7 for a metal's p."}, "notes": ["Our DFT code projects the states on free atoms' orbitals, made orthogonal by Löwdin's method, and our own script averages over energy, so counts and shares are approximate.", "A shell's centre is the mean energy of the middle 80% of its filled states, over all its element's atoms, and its marks are the means around their 10% and 90% points. Its count includes its share of the bonds, so a formally empty shell has one too.", "Energies are from the Fermi level, and states are counted down to −12 eV, or −17 for Yb 5d, Ga 4s and Ga 4p. A shell may have gaps between its marks, so its centre is a mean and needn't be a level. Weight in a distant band can pull a mark far out, and the centre too.", "Densities of states are of both spins, and are converged to about 5%, except beside narrow peaks and in dips. Those at the Fermi level are averaged over about 0.1 eV, so beside a steep edge they take in its tail.", "The rest of the states lies in shells that aren't named, such as most elements' outer s, or in no orbital, as between the atoms. Most metals' empty p shells aren't projected on, so their neighbours' counts and shares take in part of that weight.", "The d shell of Yb is wide enough to take in part of the neighbours' states, so its weight in the filled states and at the Fermi level can be too high.", "These states are calculated without spin–orbit coupling, which would split Yb 4f.", "The remaining notes are on the crystal's structure and ground state.", "One compound that might be among its lowest competing phases, Yb₂Ni₅Ga₅ (structure by analogy, space group Pm, with 36 atoms in its primitive cell), went uncalculated, so the energy above the hull may be too low.", "r²SCAN binds trivalent Yb too weakly, by about 0.6 eV for each Yb atom beyond its usual error, and divalent YbCl₂ by 0.4, in our tests against measurement. It also puts Yb's filled 4f levels too high, which narrows the gap of a compound of divalent Yb or closes it."], "caution": "The crystal's structure or ground state is in some doubt; see the notes after the results.", "values": {"filled_shells": {"Yb 5d": {"electrons_per_atom": 2.0, "centre_eV": -3.5, "lower_mark_eV": -8.1, "upper_mark_eV": -0.4}, "Yb 4f": {"electrons_per_atom": 13.7, "centre_eV": -0.29, "lower_mark_eV": -0.4, "upper_mark_eV": -0.2}, "Ni 3d": {"electrons_per_atom": 8.9, "centre_eV": -2.0, "lower_mark_eV": -3.1, "upper_mark_eV": -1.0}, "Ga 4s": {"electrons_per_atom": 1.0, "centre_eV": -6.61, "lower_mark_eV": -9.3, "upper_mark_eV": -2.5}, "Ga 4p": {"electrons_per_atom": 2.2, "centre_eV": -2.99, "lower_mark_eV": -7.2, "upper_mark_eV": -0.5}}, "states_at_the_fermi_level_per_eV_per_atom": 0.9, "mean_states_per_eV_per_atom_in_ranges_from_the_fermi_level": {"−1.5 to 0 eV": 2.9, "−0.3 to 0 eV": 7.22, "0 to 0.3 eV": 0.59, "0 to 1.5 eV": 0.36}, "shares_at_the_fermi_level_percent": {"Yb 4f": 49, "Ga 4p": 21, "Yb 5d": 13, "Ni 3d": 11, "Ga 4s": 2, "the rest": 3}, "states_at_the_fermi_level_per_eV_per_atom_of_its_element": {"Yb 5d": 0.48, "Yb 4f": 1.76, "Ni 3d": 0.41, "Ga 4s": 0.041, "Ga 4p": 0.39}}, "structure": {"cell": {"a": 4.004, "b": 10.097, "c": 6.781}, "sites": [["Yb", "4c", 0, 0.0611, 0.25], ["Ni", "4c", 0, 0.7842, 0.25], ["Ga", "8f", 0, 0.3451, 0.0552]], "relaxed_in": "r²SCAN", "starting_structure": "a calculated one from the Materials Project"}, "ground_state": {"method": "r²SCAN", "program": "our DFT code", "energy_above_hull_meV_per_atom": 0, "magnetic_order": "none"}, "notes_on_the_results": {"notes": ["Within 1.5 eV of the Fermi level the density of states, per eV and atom and averaged over about 0.1 eV, is highest (14.91) at −0.30 eV. It stays above half of that from −0.38 to −0.18 eV. Within 1.5 eV of the Fermi level it is lowest (0.26) at +1.10 eV.", "The remaining notes are on the crystal's structure and ground state.", "Learned potentials relaxed some other structures of this formula and put them higher, and DFT didn't calculate them, so one may still be lower.", "Spin–orbit coupling takes the ground state's density of states at the Fermi level from 0.90 to 1.93 per eV per atom. So large a change may come from a sharp peak, and is then unreliable."]}, "run_times": {"this_property": ["Our DFT code, r²SCAN single point with density of states (8 atoms, 600 k-points, 3,240-point k-mesh for the density of states): 42 s on 16 vCPUs (AMD EPYC)."]}}